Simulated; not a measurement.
{"formula": "Y2ZrS5", "space_group": "Pnma", "property": "surface energy and band edges", "of": {"face": "(1 0 0)", "termination": "S, with Y2S at 0.33 Å beneath it as cut"}, "method": {"name": "r²SCAN on a slab", "program": "dft"}, "notes": ["The cut breaks 21.3 Y–S (2.81 to 2.86 Å) bonds per nm², for the two new faces together.", "The slab is bare and stoichiometric. A learned potential (PET-OMat) chose its cut and starting positions, from which r²SCAN relaxed it, with its middle held.", "The remaining notes are on the crystal's structure and ground state.", "The gap in r²SCAN is typically 20 to 30% too narrow, by our tests."], "caution": "Some of these results are doubtful; see the notes after them.", "values": {"surface_energy_J_per_m2": null, "ionisation_energy_eV": null, "electron_affinity_eV": null}, "structure": {"cell": {"a": 11.599, "b": 7.752, "c": 7.267}, "sites": [["Y", "8d", 0.1791, 0.0026, 0.0201], ["Zr", "4c", 0.494, 0.25, 0.0774], ["S", "4c", 0.208, 0.25, 0.3084], ["S", "4c", 0.3186, 0.25, 0.8305], ["S", "4c", 0.497, 0.25, 0.4487], ["S", "8d", 0.0949, 0.0366, 0.6597]], "relaxed_in": "r²SCAN", "starting_structure": "a calculated one from the Materials Project", "slab": {"atoms": 64, "thickness_A": 23.2, "surface_cell": {"a": 7.27, "b": 7.75, "gamma": 90.0}}}, "ground_state": {"method": "r²SCAN", "program": "dft", "energy_above_hull_meV_per_atom": 0, "magnetic_order": "none"}, "notes_on_the_results": {"notes": ["More than 3.5 Å below the face, neighbouring atoms move 0.5 Å against each other as the slab relaxes, so it may no longer be a piece of this crystal. So its figures are unreliable, and none is given as a value."], "on_the_method": {"known_error": "None applies, since it gives no value."}}, "run_times": {"this_property": ["The learned potential PET-OMat, first guess at the structure, which DFT may not use (32 atoms): 7 s on 4 vCPUs (AMD EPYC).", "The learned potential PET-OMat, screening and relaxations of candidate slabs, 4 runs: from 59 s (at most 128 atoms, 1 face) to 5.9 min (at most 128 atoms, 13 faces) on 16 vCPUs, summing to 12 min.", "r²SCAN relaxation in a fixed cell, 6 runs (cell with vacuum): from 12 s (32 atoms, 9 k-points, 4 steps) to 95 s (96 atoms, 6 k-points, 6 steps) on 16 vCPUs (AMD EPYC), summing to 5.8 min.", "r²SCAN single point, 7 runs (cell with vacuum): from 11 s (64 atoms, 2 k-points) to 38 s (96 atoms, 6 k-points) on 16 vCPUs (AMD EPYC), summing to 2.8 min.", "r²SCAN single point, 4 runs (32 atoms): from 22 s (3×3×3 k-mesh) to 33 s (9 k-points, cell with vacuum) on 4 vCPUs (AMD EPYC), summing to 1.8 min.", "r²SCAN single point with band energies, 3 runs (cell with vacuum): from 56 s (64 atoms, 9 k-points, bands at 16 k-points) to 99 s (96 atoms, 6 k-points, bands at 14 k-points) on 16 vCPUs (AMD EPYC), summing to 4.0 min.", "r²SCAN single point with band energies, 2 runs (32 atoms, 18 k-points, bands at 1 k-point): 24 s each on 4 vCPUs (AMD EPYC).", "HSE06 single point with band energies (32 atoms, 18 k-points, bands at 2 k-points): 27 s on 32 vCPUs (AMD EPYC).", "HSE06 single point, 2 runs (64 atoms, cell with vacuum): 1.8 min (4 k-points) and 2.1 min (2 k-points) on 16 vCPUs (AMD EPYC).", "Together these used 8.1 vCPU-hours.", "These runs were for 3 cuts of its faces together."]}}